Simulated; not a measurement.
{"formula": "Nb3P", "space_group": "I-4", "property": "relaxed structure and formation energy", "method": {"name": "r²SCAN", "program": "dft", "known_error": "On compounds other than oxides and halides in our tests, it missed measured formation enthalpies by 0.06 eV per atom and volumes by 1.6% on average. Its competing phases and elements may have used any of our builds. Put on one zero, their energies agreed within 0.13 meV per atom in nine of ten, but about one magnetic run in fifty ended in another state."}, "notes": ["A learned potential took the relaxation's first steps, and DFT finished it. No distortion of lower symmetry was looked for, except any that an order of spins or orbitals brings, so the crystal may be unstable against one.", "The hull is built from a list of measured and predicted phases of these elements, in the same method. Most of those were relaxed by a learned potential and then loosely by DFT, which in a few left the potential's cell as it was.", "In our tests the cohesive energies of 22 transition metals missed by 0.4 eV per atom on average, and a compound carries its elements' errors in proportion.", "The states at the Fermi level are averaged over about 0.1 eV.", "A label such as Nb1 counts that element's sites, in the structure's order.", "The formation energy is relative to bcc Nb and black P (measured enthalpies usually start from red P or else from white P, which lies higher).", "A real form can lie above another if it is made at high pressure or temperature. DFT can also misrank two forms, as r²SCAN puts rutile above anatase, and hcp Co above bcc."], "structure": {"cell": {"a": 10.195, "c": 5.073}, "sites": [["Nb", "8g", 0.0166, 0.1418, 0.2356], ["Nb", "8g", 0.0841, 0.5984, 0.0068], ["Nb", "8g", 0.1885, 0.7171, 0.5073], ["P", "8g", 0.0299, 0.2075, 0.7345]], "relaxed_in": "r²SCAN", "before_relaxation": {"source": "a calculated one from the Materials Project", "space_group": "I-4", "cell": {"a": 10.222, "c": 5.105}, "sites": [["Nb", "8g", 0.0195, 0.1422, 0.2325], ["Nb", "8g", 0.0838, 0.5999, 0.0066], ["Nb", "8g", 0.1859, 0.7173, 0.506], ["P", "8g", 0.0327, 0.2068, 0.7319]]}}, "values": {"formation_energy_eV_per_atom": -0.7, "energy_above_hull_meV_per_atom": 28, "cohesive_energy_eV_per_atom": 6.37, "band_gap_eV": 0.0, "states_at_fermi_level_per_eV_per_atom": 0.65, "unenhanced_sommerfeld_coefficient_mJ_per_K2_per_mol_of_atoms": 1.53, "density_g_per_cm3": 7.8, "volume_Å3_per_atom": 16.48, "magnetic_order": "none", "dimensions_of_bonding": 3, "is_polar": false, "nearest_neighbours_Å": {"Nb–P": 2.55}, "neighbours": {"Nb1": "4 P (1 at 2.56, 2 at 2.62 and 1 at 2.63 Å) and 10 Nb at 2.89 to 3.38 Å", "Nb2": "2 P at 2.55 and 2.68 Å and 12 Nb (1 at 2.64 and 11 at 2.98 to 3.23 Å)", "Nb3": "3 P (1 at 2.55, 1 at 2.62 and 1 at 2.86 Å) and 10 Nb at 2.89 to 3.23 Å", "P": "9 Nb at 2.55 to 2.86 Å"}, "lowest_mixture_of_other_formulas": [{"formula": "Nb2P", "space_group": "Pmma", "share_of_atoms": 0.75, "formation_energy_eV_per_atom": -0.931, "structure_is_from": "the Materials Project"}, {"formula": "Nb", "share_of_atoms": 0.25}], "energy_above_that_mixture_meV_per_atom": -2}, "measured": ["Measured on Nb3P (Ti3P type (tP32), P42/n): band gap 0 eV (a metal, no gap).", "Measured on Nb3P (P42/n): density 7.875 g/cm³ (X-ray)."], "notes_on_the_results": {"notes": ["Through its 4 P, Nb1 shares edges with 7 Nb, and corners with 18 Nb (Nb–P–Nb 69 to 150°). Through its 2 P, Nb2 shares an edge with 1 Nb, and corners with 14 Nb (Nb–P–Nb 67 to 146°). Through its 3 P, Nb3 shares edges with 3 Nb, and corners with 18 Nb (Nb–P–Nb 65 to 141°).", "The crystal lies 28 meV per atom above another structure of this formula, one from the Materials Project in space group P4_2/n. That structure has a formation energy of −0.727 eV per atom and 16.4 Å³ per atom, and is listed with 32 atoms in its primitive cell. On its own mesh of k-points, that structure's gap is zero in r²SCAN. The Materials Project or the COD lists a sample in that space group.", "The relaxed crystal is itself among the listed phases, one from the Materials Project, and the Materials Project or the COD lists a sample in its space group.", "No lower state came from starting with parallel or opposed spins."]}, "run_times": {"relaxation_and_ground_state": ["r²SCAN single point, 11 runs: from 17 s (16 atoms, 160 k-points, light settings) to 2.2 min (32 atoms, 80 k-points, spin-polarised, light settings) on 4 vCPUs, summing to 11 min.", "r²SCAN single point (16 atoms, 160 k-points, spin-polarised, light settings): 4 s on one H100 GPU.", "r²SCAN relaxation (16 atoms, 160 k-points, 7 steps): 51 s on 4 vCPUs (Intel Xeon 6975P-C).", "r²SCAN single point with band energies (16 atoms, 160 k-points, bands at 166 k-points): 94 s on 4 vCPUs (Intel Xeon 6975P-C).", "Together these used 53 vCPU-minutes and 4 s of an H100."]}}